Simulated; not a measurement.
{"formula": "Cr2N", "space_group": "P-31m", "property": "Bader charges", "method": {"name": "r²SCAN, with Bader's analysis of the density", "program": "our DFT code", "known_error": "In our tests on over 100 crystals, our DFT code's and VASP's mean charges of an element differed by 0.01 e in the median, and by about 0.3 e at most, in perchlorates, where our DFT code's match a calculation with all the electrons."}, "notes": ["Sites are numbered by element in the order of the structure's list, and are given only where an element's atoms differ by 0.05 e or more.", "A Bader charge is not an oxidation state: in a salt it's usually smaller, and in an alloy it also counts how the atoms share the space.", "Our own script averages the atoms' charges, and gives any maximum of the density on a bond between two like atoms of a non-metal or metalloid to those atoms.", "Electrons between the atoms, as in an electride, count as an atom's unless the density has a maximum there.", "The remaining notes are on the crystal's structure and ground state.", "A real form can lie above another if it is made at high pressure or temperature. DFT can also misrank two forms, as r²SCAN puts rutile above anatase, and hcp Co above bcc.", "r²SCAN can give a metal moments that are too large, or that the real one lacks, and can choose the wrong order.", "r²SCAN puts the magnetic metals Cr, Fe and Co too low in energy beside many of their compounds, so this crystal's energy above the hull may be too high."], "caution": "The crystal's structure or ground state is in some doubt; see the notes after the results.", "structure": {"cell": {"a": 4.852, "c": 4.534}, "sites": [["Cr", "6k", 0.3352, 0, 0.2455], ["N", "1a", 0, 0, 0], ["N", "2d", "1/3", "2/3", 0.5]], "relaxed_in": "r²SCAN", "starting_structure": "a measured one from the Crystallography Open Database"}, "values": {"mean_charges_e": {"Cr": 0.83, "N": -1.65}, "charges_of_unlike_sites_e": {"N1": -1.7, "N2": -1.62}, "mean_basin_volumes_Å3": {"Cr": 10.8, "N": 9.3}}, "ground_state": {"method": "r²SCAN", "program": "our DFT code", "energy_above_hull_meV_per_atom": 138, "magnetic_order": "antiferromagnetic"}, "notes_on_the_results": {"notes": ["The remaining notes are on the crystal's structure and ground state.", "Another structure of this formula, one built by analogy with a form of Mn₂N, in space group Pbcn, lies 11 meV per atom below the crystal.", "In its magnetic order, a distortion strains the crystal by up to 1.1% and shifts atoms by up to 0.08 Å, which is averaged out in the structure that is given."]}, "run_times": {"this_property": ["Our DFT code, r²SCAN single point with Bader charges (18 atoms, 480 k-points, spin-polarised): 44 s on 16 vCPUs (AMD EPYC)."]}}